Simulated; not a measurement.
{"step": "CH4* → CH3* + H*", "covered_by": "CH3*, 14 in the cell, or 8.8 a nm²", "face": "MnP-type RhSi(011)", "about": "Part of a network of reactions for the thermal atomic layer deposition of RhSi on itself. The slab was cut from the crystal at rev-vdW-DF2's lattice (a = 5.570, b = 3.107, c = 6.393 Å), and is 7.0 Å thick, with its lowest 50% of atoms held and Si outermost. In rev-vdW-DF2 it had the lowest surface energy of 38 endings of 9 low-index faces that aren't polar, each in its smallest cell, at chemical potentials midway between those of the film's equilibria with its two neighbouring solids. In rev-vdW-DF2's tests of this slab with Cl, CO and an adatom, a finer k-mesh than the energies' moved an energy of adsorption by up to 0.02 eV (1.2%), and more held layers by 0.05 eV (3.8%), where the percentages are of those energies' mean size. The film is taken to be this form of the crystal, though it may grow in another, or be amorphous.", "method": "Plane-wave PAW DFT in our DFT code. rev-vdW-DF2 made the structures and vibrations, from starts that learned potentials proposed, and r²SCAN+rVV10, optB88-vdW and RPBE are single points on those structures. optB88-vdW is close kin to rev-vdW-DF2, so their agreement shows little. RPBE has no dispersion, so it binds large fragments too weakly, to the slab and to each other. A star marks what is adsorbed. Energies are electronic, with no zero-point energy unless they say so. PET-MAD ran with D3 dispersion. The slab is Rh48Si48, with its lowest 48 atoms held, in a cell of 1.58 nm² by 25 Å, with a dipole correction. Its k-mesh is 2×2 shifted for structures and 2×2 shifted for energies, which are extrapolated from a Gaussian smearing of 0.2 eV. Each energy had a search for lower electronic states. rev-vdW-DF2's also tested for a magnet, and the other methods have spin only where it found one. In a bond or a structure the slab's atoms are marked (s) and the layer's (l), and z is from the slab's highest atom under the layer alone. Atoms count as bonded within 1.22 times the sum of their covalent radii plus 0.1 Å, and hollows of different stacking aren't told apart. Wavenumbers are with the slab held still, so by the reduced mass the stretch of a bond to one of its atoms is too low, by up to about half where that atom is much the lighter. The layer is held still too, so the stretch of a heavy atom's bond to one of its light atoms can be several times too low. The layer's copies are spectators, and whatever the equation names is added to them. Every structure has that same count, which stay whole on the slab but are arranged anew, and its energy is taken against the layer alone, as its own search arranged it, which needn't be the lowest way. What is added can squeeze the spectators into the rest of a small cell, which can cost more than on a wide face at this coverage. Only a metal atom that is added, bare or in a complex, may bond to spectators, and not if one of its ligands is their like. Any other bond to one counts as another species, and so as another step. Whether such a layer would form, or last at a process's temperature, isn't tested here. Each reactant and product is at its lowest found, in a cell of its own with the whole layer.", "the_layer_alone_in_rev-vdW-DF2": {"copies_by_their_bonds": {"C to 1 Si": 8, "C to 1 Rh": 4, "C to 2 Rh; H to 1 Rh": 1, "C to 2 Rh": 1}}, "search": "The learned potential PET-MAD began 18 scans and 40 guesses with the bonds half made, tried tops in 112 further arrangements of the spectators, and refined the lowest. DFT tried 3 of its lowest paths, and a lower one may exist. Moves between sites, of the spectators too, are taken to be faster than the step.", "known_errors": ["Against 15 barriers of small molecules on Ru, Rh, Ir and NiAl, derived from measurements (three are those of functionals that match molecular beams, one of them RPBE), the mean absolute error was 0.41 eV (46% of the mean size) in rev-vdW-DF2, 0.50 (55%) in r²SCAN+rVV10, 0.35 (39%) in optB88-vdW and 0.16 (18%) in RPBE. On average rev-vdW-DF2 put the 7 from the gas 0.56 eV (77%) too low, the 5 splittings on the surface 0.29 eV (31%) too low and the 3 recombinations 0.28 eV (22%) too high. In rev-vdW-DF2, 29 differences between them of over 0.2 eV (0.87 on average) were 58% off, and 86% had the right sign. So rev-vdW-DF2 missed our pass mark (0.2 eV and 25%, with differences under 50% off and 85% right in sign). RPBE met it. Trends between faces are barely tested. No measured case had a halogen, a precursor or a large ligand, or was on Mo or a silicide.", "That check is of clean faces. Among spectators only two values were checked, water's binding among O on Ru and CO's barrier to burning among O on Rh (with 0.44 of a layer, against the measured 0.5), and the mean absolute error was 0.18 eV (20% of the mean size) in rev-vdW-DF2, 0.33 (37%) in r²SCAN+rVV10, 0.18 (21%) in optB88-vdW and 0.27 (30%) in RPBE. These are too few for a pass.", "A lower arrangement may exist. A fragment that is no step's reactant has seldom had such a start.", "Of 161 random states and tops on covered faces, a search twice as long from another seed found one lower by over 0.1 eV for 29 (18%), by 1.12 eV at most, and only a higher one for 25. It found one for 1 of the 2 that had none.", "In 14 random cases with no spin in the narrower cells, VASP's r²SCAN+rVV10 gave the saddles' heights over their two ends within 0.008 eV of this program's on average (1.0% of their mean size), and 0.04 eV at worst."], "outcome": "The top is a saddle that was converged on DFT's forces, with a negative curvature along its mode. DFT relaxations from its two sides gave the structures before and after it. Those could stop at 0.05 eV/Å, so either may be a shelf and no true minimum.", "top_above_the_reactants_eV": {"covered": {"r²SCAN+rVV10": 2.0, "optB88-vdW": 2.07, "RPBE": 2.7}, "clean": {"rev-vdW-DF2": 1.15, "r²SCAN+rVV10": 1.13, "optB88-vdW": 1.26, "RPBE": 1.34}}, "top_above_the_free_molecule_eV": {"covered": {"r²SCAN+rVV10": 1.86, "optB88-vdW": 1.89, "RPBE": 2.76, "signs": "agree"}, "clean": {"rev-vdW-DF2": 1.0, "r²SCAN+rVV10": 0.95, "optB88-vdW": 1.07, "RPBE": 1.43}}, "top_above_the_products_eV": {"covered": {"r²SCAN+rVV10": 1.28, "optB88-vdW": 1.09, "RPBE": 0.95}, "clean": {"rev-vdW-DF2": 1.46, "r²SCAN+rVV10": 1.57, "optB88-vdW": 1.59, "RPBE": 1.53}}, "reaction_energy_eV": {"covered": {"rev-vdW-DF2": 0.85, "r²SCAN+rVV10": 0.72, "optB88-vdW": 0.98, "RPBE": 1.76, "range": "1.04 eV, 97% of their mean size (0.26 eV without RPBE)", "signs": "agree"}, "clean": {"rev-vdW-DF2": -0.31, "r²SCAN+rVV10": -0.44, "optB88-vdW": -0.33, "RPBE": -0.19}}, "rise_of_the_top_from_the_clean_face_eV": {"r²SCAN+rVV10": 0.91, "optB88-vdW": 0.82, "RPBE": 1.33, "signs": "agree"}, "rates": {"about": "By transition-state theory, at kT/h over the highest in free energy of the top and the two sides, with no tunnelling, diffusion or count of equivalent paths. Where two fragments meet, a constant is per site, and is to be multiplied by both coverages. The adsorbate's atoms vibrate harmonically on a rigid slab, with imaginary modes and those under 50 cm⁻¹ raised to that, which understates the entropy of what is loosely bound. They leave out the layer's own vibrations and the entropy of its arrangements.", "°C": [200, 300, 400], "forward": {"rev-vdW-DF2_zero_point_change_to_the_top_eV": -0.1, "rev-vdW-DF2_prefactor_over_the_top_at_300_°C_per_s": "3.3e+09", "log10_rate_constant_per_s": {"rev-vdW-DF2": [-9.7, -6.5, -4.1], "r²SCAN+rVV10": [-10.7, -7.2, -4.8], "optB88-vdW": [-11.4, -7.8, -5.3], "RPBE": [-18.2, -13.4, -10.1], "range": [8.5, 6.9, 6.0], "range_without_RPBE": [1.7, 1.3, 1.2]}}, "backward": {"rev-vdW-DF2_zero_point_change_to_the_top_eV": -0.04, "rev-vdW-DF2_prefactor_over_the_top_at_300_°C_per_s": "6.9e+12", "log10_rate_constant_per_s": {"rev-vdW-DF2": [1.8, 3.8, 5.2], "r²SCAN+rVV10": [-0.5, 1.9, 3.5], "optB88-vdW": [1.6, 3.6, 5.0], "RPBE": [3.1, 4.8, 6.0], "range": [3.6, 2.9, 2.5], "range_without_RPBE": [2.3, 1.9, 1.7]}}, "from_the_gas": {"about": "Of an ideal gas that is trapped at every collision, and then either leaves or takes this step, on 15 sites a nm². It assumes a free way to where the path begins, which may be a ready hole in the layer, so the real chance may be orders of magnitude lower.", "collisions_per_site_and_s_at_10_Pa": [20000.0, 18000.0, 17000.0], "log10_chance_per_collision_if_the_way_in_is_free": {"rev-vdW-DF2": [-21.2, -18.0, -15.6], "r²SCAN+rVV10": [-22.1, -18.7, -16.3], "optB88-vdW": [-22.3, -18.9, -16.4], "RPBE": [-31.7, -26.6, -23.0], "range": [10.5, 8.6, 7.4], "range_without_RPBE": [1.1, 0.9, 0.8]}}}, "in_rev-vdW-DF2": {"apart": {"CH4*": "it lies clear of the slab", "CH3*": "C to 1 Rh", "H*": "H to 1 Rh"}, "along_the_path": {"before": {"eV_against_the_top_on_the_structures_mesh": -1.53, "parting_C1–H4_Å": 1.1, "bonded": "it lies clear of the slab"}, "top": {"eV_against_the_top_on_the_structures_mesh": 0.0, "parting_C1–H4_Å": 1.65, "bonded": "C to 1 Rh; H to 2 Rh"}, "after": {"eV_against_the_top_on_the_structures_mesh": -0.04, "parting_C1–H4_Å": 1.96, "bonded": "C to 1 Rh; H to 2 Rh"}}, "at_the_top": {"bonds_to_the_slab_Å": {"C1–Rh(s)": [2.29], "H4–Rh(s)": [1.77, 1.83]}, "own_bonds_Å": {"C1–H2": 1.1, "C1–H3": 1.09, "C1–H5": 1.09}, "bader_charge_e": -0.13, "bader_charges_e": {"C1": -0.18, "H2": -0.0, "H3": 0.01, "H4": 0.01, "H5": 0.03}, "work_function_eV": {"the_layer_alone": 4.28, "with_it": 4.24}, "wavenumbers_cm-1": "486i 219 310 377 400 444 793 824 1094 1293 1425 1451 2976 3090 3159", "to_the_nearest_spectators_Å": ["H3–H(l) 2.01", "H3–H(l) 2.05", "H2–H(l) 2.22"]}}, "doubts": ["Some of these results are doubtful; see the notes after them."], "notes_on_the_results": {"doubts": ["In rev-vdW-DF2 the minimum just after the top is shallow, and lies about 1.03 eV above the products' own states. The way on from there wasn't followed, so the barrier may be too low."]}, "run_times": ["a search for a fragment's layers with the learned potential PET-MAD (176 atoms): 6,219 s on 16 vCPUs (AMD EPYC).", "anneals by molecular dynamics, and relaxations with a learned potential, and not DFT (152 atoms): 90 s on one shared H100.", "relaxations with a learned potential, and not DFT (152 atoms): 1 s on one shared H100.", "rev-vdW-DF2 relaxation of a slab in our DFT code, 5 runs (152 atoms): 171 to 450 s each on 16 vCPUs (AMD EPYC).", "rev-vdW-DF2 single point on a slab in our DFT code, with a search for lower electronic states, 4 runs (152 to 157 atoms): 47 to 495 s each on 16 vCPUs (AMD EPYC, Intel Xeon).", "a search for a fragment's poses with the learned potential PET-MAD (101 atoms): 117 s on 16 vCPUs (AMD EPYC).", "a search for a step's saddles with the learned potential PET-MAD, 2 runs (101 to 157 atoms): 961 to 5,161 s each on 16 vCPUs (AMD EPYC, Intel Xeon).", "a search for a fragment's poses among spectators with the learned potential PET-MAD (157 atoms): 520 s on 16 vCPUs (AMD EPYC).", "rev-vdW-DF2 search for a saddle and its ends in our DFT code, with the learned potential PET-MAD choosing the steps (157 atoms): 1,551 s on 16 vCPUs (AMD EPYC).", "r²SCAN+rVV10 single point on a slab in our DFT code, with a search for lower electronic states, 2 runs (152 to 157 atoms): 174 to 219 s each on 16 vCPUs (AMD EPYC, Intel Xeon).", "optB88-vdW single point on a slab in our DFT code, with a search for lower electronic states, 2 runs (152 to 157 atoms): 62 to 140 s each on 16 vCPUs (AMD EPYC, Intel Xeon).", "RPBE single point on a slab in our DFT code, with a search for lower electronic states, 2 runs (152 to 157 atoms): 31 to 33 s each on 16 vCPUs (AMD EPYC).", "rev-vdW-DF2 force constants of an adsorbate by finite differences in our DFT code (157 atoms): 1,183 s on 16 vCPUs (Intel Xeon)."]}